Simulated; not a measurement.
{"formula": "La2SiO5", "space_group": "P2_1/c", "property": "lattice thermal conductivity", "of": {"temperature_K": 300}, "method": {"name": "the phonons' Boltzmann equation with three-phonon, four-phonon and isotope scattering, and wave-like tunnelling between branches, on forces from r²SCAN", "program": "The DFT code, phono3py 4.13 and FourPhonon 1.3, with our own scripts for the force constants", "known_error": "In our test of r²SCAN near 300 K on 44 crystals that are bonded in three dimensions, it lay typically 13% above single crystals' measured values and 50% above polycrystals', and one in ten was off by a factor of 2."}, "notes": ["The crystal is taken as perfectly ordered, and any mixing of its elements on one kind of site, as in a solid solution, would usually lower the conductivity, and greatly if their masses differ widely.", "The conductivity is a mean over directions, for the perfect lattice as it is at 0 K, whether or not that survives to this temperature.", "The force constants were fitted to the forces in 70 randomly displaced supercells, with Born charges found by perturbation theory with r²SCAN.", "The strongest bonds set the cubic forces' share, which says little of a loosely held atom.", "The carriers' medians are weighted by the heat that each mode carries, and that of the free path needn't be the product of the other two. These medians follow whichever modes still carry the heat, so more scattering can raise them.", "Branches are counted from the lowest at each wavevector.", "The phonons' mesh has 175 wavevectors, and a listed mode's share of the heat is that of all its equivalent wavevectors together. The modes nearest Γ also stand for the longer waves that the mesh misses, so their shares, and those of the lowest frequencies, depend on the mesh.", "Tunnelling between branches is in the conductivity, and is left out of the shares of the heat and of the medians. Tunnelling isn't calculated again for any figure in grains, with one isotope or without four-phonon scattering.", "The grains' walls are taken to scatter every phonon.", "Wavevectors q are in the reciprocal axes of the conventional cell.", "The remaining notes are on the crystal's structure and ground state.", "The gap in r²SCAN is typically 20 to 30% too narrow, by our tests."], "caution": "The crystal's structure or ground state is in some doubt; see the notes after the results.", "structure": {"cell": {"a": 9.307, "b": 7.591, "c": 7.023, "beta": 108.86}, "sites": [["La", "4e", 0.0106, 0.125, 0.233], ["La", "4e", 0.3895, 0.1566, 0.0947], ["Si", "4e", 0.299, 0.5755, 0.0421], ["O", "4e", 0.112, 0.1269, 0.9531], ["O", "4e", 0.1207, 0.6313, 0.9944], ["O", "4e", 0.2916, 0.0725, 0.3674], ["O", "4e", 0.3656, 0.0372, 0.7515], ["O", "4e", 0.4087, 0.7412, 0.0529]], "relaxed_in": "r²SCAN", "starting_structure": "a calculated one from the Materials Project"}, "values": {"conductivity_W_per_m_K": 3.1, "conductivity_by_axis_W_per_m_K": {"a": 3.0, "b": 2.6, "c": 3.4}, "principal_conductivities_W_per_m_K": [2.6, 3.0, 3.6], "isotopically_pure_conductivity_W_per_m_K": 3.1, "conductivity_in_100_nm_grains_W_per_m_K": 2.3, "lattice_thermal_diffusivity_mm2_per_s": 1.4, "isochoric_heat_capacity_MJ_per_m3_K": 2.12, "heat_carriers": {"median_free_path_nm": 33, "median_speed_km_per_s": 2.9, "median_lifetime_ps": 8.5, "percent_of_heat_capacity_that_carries_half_the_heat": 0.58}, "frequency_below_which_heat_is_carried_cm-1": {"50%": 48, "90%": 145}, "percent_of_heat_by_frequency_cm-1": {"0 to 50": 51, "50 to 100": 31, "100 to 150": 8, "150 to 200": 3, "200 to 250": 1, "250 to 300": 1, "over 300": 5}, "percent_of_heat_by_branch": {"1": 24, "2": 28, "3": 22, "4": 3, "5": 2, "6": 1, "7 to 96": 20}, "modes_that_carry_the_most_heat": [{"branch": 3, "at": "q = (0, 0, 1/7)", "equivalent_wavevectors": 2, "frequency_cm-1": 46, "speed_km_per_s": 6.3, "lifetime_ps": 18, "percent_of_heat": 4.5}, {"branch": 3, "at": "q = (1/5, 0, 0)", "equivalent_wavevectors": 2, "frequency_cm-1": 42, "speed_km_per_s": 5.3, "lifetime_ps": 21, "percent_of_heat": 4.0}, {"branch": 2, "at": "q = (1/5, 0, 0)", "equivalent_wavevectors": 2, "frequency_cm-1": 26, "speed_km_per_s": 3.4, "lifetime_ps": 39, "percent_of_heat": 3.0}, {"branch": 2, "at": "q = (0, 0, 1/7)", "equivalent_wavevectors": 2, "frequency_cm-1": 24, "speed_km_per_s": 3.4, "lifetime_ps": 40, "percent_of_heat": 2.8}, {"branch": 1, "at": "q = (0, 1/5, 0)", "equivalent_wavevectors": 2, "frequency_cm-1": 26, "speed_km_per_s": 2.9, "lifetime_ps": 38, "percent_of_heat": 2.8}, {"branch": 2, "at": "q = (0, 1/5, 0)", "equivalent_wavevectors": 2, "frequency_cm-1": 32, "speed_km_per_s": 3.5, "lifetime_ps": 25, "percent_of_heat": 2.6}, {"branch": 2, "at": "q = (1/5, 1/5, 0)", "equivalent_wavevectors": 4, "frequency_cm-1": 37, "speed_km_per_s": 3.2, "lifetime_ps": 18, "percent_of_heat": 2.4}, {"branch": 1, "at": "q = (0, 0, 1/7)", "equivalent_wavevectors": 2, "frequency_cm-1": 24, "speed_km_per_s": 3.3, "lifetime_ps": 33, "percent_of_heat": 2.3}], "heat_capacity_weighted_anharmonic_linewidth_percent_of_frequency": 2.6, "cubic_forces_at_classical_thermal_displacements_percent_of_harmonic": 14, "four_phonon_percent_of_heat_carrying_phonons_scattering": 6, "tunnelling_percent_of_conductivity": 16}, "ground_state": {"method": "r²SCAN", "program": "dft", "energy_above_hull_meV_per_atom": 0, "magnetic_order": "none"}, "notes_on_the_results": {"notes": ["The direction of the lowest principal value lies along b.", "The conductivity would be 5% higher without four-phonon scattering, and unchanged in the relaxation-time approximation.", "Our own correction for the longest sound waves, which phono3py's mesh samples poorly, gives 15% of the conductivity.", "A separate calculation of its harmonic spectrum, by frozen waves, found no imaginary mode at its own wavevectors.", "The remaining notes are on the crystal's structure and ground state.", "Learned potentials relaxed some other structures of this formula and put them higher, and DFT didn't calculate them, so one may still be lower."]}, "run_times": {"this_property": ["Drawing of randomly displaced supercells: 4 s on 4 vCPUs (AMD EPYC).", "r²SCAN single point, 74 runs: from 8 s (96 atoms, 2 k-points) to 62 s (160 atoms, 6 k-points) on 16 vCPUs, summing to 29 min.", "r²SCAN DFPT permittivity and Born charges with their ground state (32 atoms, 24 k-points, further k-points of its own for the field's response): 19 s on 16 vCPUs (AMD EPYC).", "phono3py and FourPhonon, phonon Boltzmann transport with three-phonon scattering and randomly sampled four-phonon processes, after a fit of force constants to given forces (32 atoms, 175 three-phonon q-points): 12 min on 16 vCPUs (AMD EPYC).", "Together these used 11 vCPU-hours."]}}